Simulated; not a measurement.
{"formula": "BaFeCr2O8", "space_group": "C2/m", "property": "electric field gradients and quadrupole couplings", "method": {"name": "r²SCAN+U (U = 2.5 eV on Fe and 1 eV on Cr)", "program": "dft", "known_error": "In our tests on 74 crystals, none a known magnet or with a U, 83 quadrupole couplings lay typically 10% from the measured ones, but small ones can be far off, and in four salts with nearly degenerate d orbitals Fe's Mössbauer splittings were mostly 1.6 to 3 times too large."}, "notes": ["The gradients are for atoms at rest. Vzz is the tensor's principal value of largest size. A coupling is the size of eQVzz/h, for the isotope's tabulated quadrupole moment Q (Stone, IAEA, INDC(NDS)-0833, 2021). A site's number counts its element's sites in the structure's order.", "The gradients are those of the magnetic state, whose order, uneven filling of the orbitals or slight distortion can give a site a gradient or an asymmetry that the structure's symmetry forbids. Where it makes a site's atoms differ, the largest is given. An NQR line leaves out the hyperfine field of that order, which would split it.", "The remaining notes are on the crystal's structure and ground state.", "In our tests on oxides, the gap in r²SCAN with a U missed measured ones by 0.5 eV on average, and was about as often too wide as too narrow.", "r²SCAN+U can choose the wrong magnetic order, or give one to a crystal that really has none."], "caution": "The crystal's structure or ground state is in some doubt; see the notes after the results.", "structure": {"cell": {"a": 8.575, "b": 5.506, "c": 7.751, "beta": 95.17}, "sites": [["Ba", "2a", 0, 0, 0], ["Fe", "2c", 0, 0, 0.5], ["Cr", "4i", 0.3758, 0, 0.7149], ["O", "4i", 0.2342, 0, 0.5627], ["O", "4i", 0.3127, 0, 0.9083], ["O", "8j", 0.0163, 0.2515, 0.3033]], "relaxed_in": "r²SCAN+U (U = 2.5 eV on Fe and 1 eV on Cr)", "starting_structure": "a calculated one, made by putting other elements into a structure from the Materials Project or the Crystallography Open Database and relaxing it with the learned potential PET-OMat"}, "values": {"sites": {"Ba": {"Vzz_1e21_V_per_m2": -16.2, "asymmetry": 0.05, "isotope": "137Ba", "quadrupole_coupling_size_MHz": 92.4, "highest_NQR_line_MHz": 46.2}, "Fe": {"Vzz_1e21_V_per_m2": 16.6, "asymmetry": 0.11}, "Cr": {"Vzz_1e21_V_per_m2": 2.05, "asymmetry": 0.03, "isotope": "53Cr", "quadrupole_coupling_size_MHz": 7.43, "highest_NQR_line_MHz": 3.71}, "O1": {"Vzz_1e21_V_per_m2": 3.11, "asymmetry": 0.44, "Vzz_axis": "towards a neighbouring Cr", "isotope": "17O", "quadrupole_coupling_size_MHz": 1.93, "highest_NQR_line_MHz": 0.558}, "O2": {"Vzz_1e21_V_per_m2": 2.58, "asymmetry": 0.5, "Vzz_axis": "towards a neighbouring Cr", "isotope": "17O", "quadrupole_coupling_size_MHz": 1.6, "highest_NQR_line_MHz": 0.458}, "O3": {"Vzz_1e21_V_per_m2": 4.39, "asymmetry": 0.1, "Vzz_axis": "towards a neighbouring Cr", "isotope": "17O", "quadrupole_coupling_size_MHz": 2.72, "highest_NQR_line_MHz": 0.814}}}, "ground_state": {"method": "r²SCAN+U", "program": "dft", "energy_above_hull_meV_per_atom": 56, "magnetic_order": "ferromagnetic", "kind_of_order_is_decided_in_this_method": false}, "notes_on_the_results": {"notes": ["By Löwdin's projections, O1's p orbital along the axis of Vzz holds 1.52 electrons, and the two across it 1.60 each on average; O2's p orbital along the axis of Vzz holds 1.51 electrons, and the two across it 1.61 each on average; O3's p orbital along the axis of Vzz holds 1.53 electrons, and the two across it 1.66 each on average. These counts move charge from anions to cations, so they compare only between sites with like neighbours, and to about 0.03 electron. In our tests an imbalance of under 0.2 electron followed the gradient poorly.", "The remaining notes are on the crystal's structure and ground state.", "The magnetic order is undecided, since the lowest states are too close to rank with confidence.", "The gap depends on the order: in r²SCAN+U and on the same k-points, another state, with opposed spins and no net moment, has a gap that is 0.05 eV wider.", "The electrons with a U may settle in several states, and this is the lowest that a search found in this cell."]}, "run_times": {"this_property": ["r²SCAN+U single point with electric field gradients (12 atoms, 240 k-points, spin-polarised): 19 s on 16 vCPUs (AMD EPYC).", "r²SCAN+U single point (12 atoms, 240 k-points, spin-polarised): 30 s on 16 vCPUs (AMD EPYC).", "Together these used 13 vCPU-minutes."]}}